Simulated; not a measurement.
{"formula": "Tl6SI4", "space_group": "P4/mnc", "property": "large polarons", "method": {"name": "r²SCAN+rVV10, by Fröhlich's model and Feynman's solution of it, from the band masses, the Born charges and the vibrations at Γ, with the response to a field in r²SCAN", "program": "dft", "known_error": "In our tests on six simple semiconductors and halides, the electrons' coupling lay within 20% of the value that follows from measurements in five (listed by Devreese, arXiv:cond-mat/0004497) and was half of it in CuCl (whose measured phonon we took from memory), and holes, edges of d or f bands and compounds of Pb, Bi or Po weren't tested."}, "notes": ["Spin–orbit coupling is left out. Where an edge is made of the levels of Tl or I, other than s levels, it can change that carrier's mass severalfold, and the other values change with the mass.", "Masses are in electron masses, at the polar phonons' energy from each band edge, and α is the Fröhlich coupling. The model leaves out short-range forces, which can trap a carrier whatever its α.", "The remaining notes are on the crystal's structure and ground state.", "Without spin–orbit coupling, the gap in r²SCAN+rVV10 of a halide of Tl or Pb is typically about 10% too narrow.", "With spin–orbit coupling a gap in r²SCAN+rVV10 is usually too narrow, so it needn't be nearer the real one than the gap without."], "caution": "Some of these results are doubtful; see the notes after them.", "values": {"electron_frohlich_coupling": 1.6, "electron_polaron_binding_meV": 24, "electron_polaron_mass_m_e": 0.37, "hole_frohlich_coupling": 1.83, "hole_polaron_binding_meV": 28, "hole_polaron_mass_m_e": 0.53, "mean_longitudinal_polar_phonon_meV": 15}, "structure": {"cell": {"a": 9.123, "c": 9.635}, "sites": [["Tl", "4e", 0, 0, 0.2999], ["Tl", "8h", 0.1086, 0.3106, 0], ["S", "2a", 0, 0, 0], ["I", "8g", 0.1623, 0.6623, 0.25]], "relaxed_in": "r²SCAN+rVV10", "starting_structure": "a measured one from the Crystallography Open Database"}, "ground_state": {"method": "r²SCAN+rVV10", "program": "dft", "energy_above_hull_meV_per_atom": 0, "magnetic_order": "none"}, "notes_on_the_results": {"notes": ["ε∞ is 6.66 and ε₀ is 17.7, and 1/ε∞ − 1/ε₀, as a mean over directions, is 0.0935. The longitudinal polar modes that screen most lie between 11 and 24 meV.", "Electrons, at Γ: the conductivity mass is 0.26, and α uses ⟨√m⟩² = 0.30. Summed over the polar modes, α is 1.60, and with a mean phonon of 15 meV the length √(ħ/2mω) is 29.4 Å. The polaron is bound by 24.0 meV, and its mass is 0.37. With the band's anisotropy, the coupling is taken to add to the polaron's mass as α = 1.86 would in a round band. By direction and band, the masses run from about 0.13 to 0.52 or more, so one mass stands for them only roughly.", "Holes, at Γ: the conductivity mass is 0.36, and α uses ⟨√m⟩² = 0.39. Summed over the polar modes, α is 1.83, and with a mean phonon of 15 meV the length √(ħ/2mω) is 25.7 Å. The polaron is bound by 27.6 meV, and its mass is 0.53.", "The lowest vibration at Γ, at 13 cm⁻¹, is too near zero to tell whether the crystal would distort.", "The remaining notes are on the crystal's structure and ground state.", "The ground state's band edges weren't searched for again with spin–orbit coupling, so its gap with that may be too wide."]}, "run_times": {"this_property": ["r²SCAN+rVV10 finite-difference Γ-point phonons with their ground state (22 atoms, 3×3×3 k-mesh): 2.5 min on 16 vCPUs (AMD EPYC).", "r²SCAN DFPT permittivity and Born charges with their ground state (22 atoms, 3×3×3 k-mesh, 4×4×4 k-mesh for the density and further k-points of its own for the field's response): 6.7 min on 16 vCPUs (Intel Xeon).", "r²SCAN+rVV10 single point with band energies (22 atoms, 3×3×3 k-mesh, bands at 49 k-points): 27 s on 16 vCPUs (AMD EPYC).", "Together these used 2.6 vCPU-hours."]}}